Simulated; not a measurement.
{"formula": "YAl6", "space_group": "P4/nbm", "property": "optical response and colour of a metal", "method": {"name": "r²SCAN", "program": "dft", "known_error": "In our tests on 21 metals, its reflectance near 633 nm missed the measured one by 4 percentage points in the median, but by 19 to 28 in copper, TiN and AuAl₂, and in an earlier test by 38 in VN."}, "notes": ["The spectrum is that of independent particles, without local fields or spin–orbit coupling. The free electrons' damping isn't calculated, but taken as 0.1 eV. The transitions between bands are smeared by 0.1 eV, and their lifetimes, which would smooth peaks and dips, are left out.", "A reflectance is a flat surface's at normal incidence, and the colour is that of its mirror reflection in daylight. They and ε are means over polarisations. The film is free-standing and has that mean ε, and the sunlight is AM1.5G. The sphere is far smaller than the wavelength, and a value for a range is a mean over photon energy. The dip is the lowest clear local minimum from 390 to 750 nm, and its place is only rough.", "The lowest plasmon is taken as the first energy at which ε₁ rises through zero with an ε₂ under 2, or under 5 if that zero is sharp. The strongest peak of energy loss can lie far higher. Over 8 eV ε₁ often grazes zero, so the plasmon can be many eV wide, and another zero could have counted. Its energy hasn't been tested against measurement."], "values": {"unscreened_plasma_energy_of_free_electrons_eV": 4.7, "least_unscreened_plasma_energy_over_polarisations_eV": 2.99, "polarisation_of_plasmon_and_onset": "across c", "lowest_plasmon_eV": 14.6, "interband_onset_eV": null, "reflectance_percent": {"450 nm": 72, "550 nm": 66, "633 nm": 63, "650 nm": 63}, "permittivity_at_633_nm": {"ε1": -1.0, "ε2": 34}, "dip_in_reflectance": {"wavelength_nm": 630, "reflectance_percent": 63}, "interband_ε2": {"0.5 eV": 73, "0.75 eV": 75, "1 eV": 54, "1.25 eV": 47, "1.5 eV": 40, "2 eV": 34, "3 eV": 22, "5 eV": 4.1}, "plasmonic_quality_−ε1/ε2_at_633_nm": 0.03, "colour_CIELAB": {"L*": 85, "a*": 0, "b*": -5, "C*": 5}, "sunlight_absorbed_by_an_opaque_piece_percent": 31, "daylight_through_a_10_nm_film_percent": 11, "width_of_hyperbolic_range_eV": 0.0, "absorption_of_a_small_sphere_in_water_um2_per_um3": {"400 to 700 nm": 7.4, "700 to 1350 nm": 3.0}, "mean_interband_ε2_from_800_to_2500_nm": 58}, "structure": {"origin_choice": 2, "cell": {"a": 5.87, "c": 7.849}, "sites": [["Y", "2c", 0.75, 0.25, 0], ["Al", "4g", 0.25, 0.25, 0.1601], ["Al", "8m", 0.0741, 0.9259, 0.3551]], "relaxed_in": "r²SCAN", "starting_structure": "a calculated one from the Alexandria database"}, "ground_state": {"method": "r²SCAN", "program": "dft", "energy_above_hull_meV_per_atom": 84, "magnetic_order": "none"}, "notes_on_the_results": {"notes": ["The free electrons' plasma energy is 4.70 eV (5.4 across c and 3.0 along c). The plasmon is given for light polarised across c, where the crystal conducts best. With the transitions between bands, the lowest plasmon lies at 14.60 eV, where that polarisation's ε₁ rises through zero and ε₂, with the free electrons' part, is 0.07.", "For light polarised across c, the ε₂ of the transitions between bands is already over 1 at 0.3 eV, the lowest energy that is looked at, so no onset is given. A clear window, in which it stays under 1 just above the plasmon, is looked for only where the plasmon lies under 5 eV.", "At 633 nm, by axis, ε is −6.0 + 33i across c and 8.9 + 35i along c. Depending on the polarisation, it reflects 65% across c and 59% along c, a contrast of 6 points.", "The absorption of a small sphere of it in water has no strong, clear peak between 0.5 and 5 eV, but rises to 59 μm² per μm³ by 5 eV. The sphere's plasmon needs ε₁ near −3.5 and a small ε₂.", "From 0.32 eV to 2.45 eV, ε₁ is negative for one polarisation and positive for another. But to count as hyperbolic it has to be larger in size than ε₂ in both, and no such range is 0.05 eV wide. Within that stretch it comes nearest at 0.47 eV, where ε is −65 + 111i across c and 31 + 53i along c."]}, "run_times": {"this_property": ["r²SCAN single point with independent-particle optics (14 atoms, 216 k-points, 119 bands, k·p interpolation between the k-points): 81 s on 4 vCPUs (AMD EPYC)."]}}